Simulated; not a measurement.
{"material": "amorphous Si₆₀Ba₄₀ oxynitride with 20% N", "family": "silicate glasses and oxynitrides", "design": {"base": "Si", "second": "Ba", "second_percent": 40, "third": null, "third_percent": 0, "fourth": null, "fourth_percent": 0, "nitrogen": 20}, "nominal_atomic_percent": {"Ba": 16.3, "N": 11.85, "O": 47.41, "Si": 24.44}, "method": "One cell of this glass, which learned potentials quenched from the melt and DFT then relaxed. One cell's values scatter about the glass's. Springs kept the hot anions from pairing. So fast a quench leaves more disorder than a real glass has, and the composition may really crystallise or unmix. VASP then calculated the cells in r²SCAN+rVV10 at one k-point, without spin. A cell counts as relaxed if no force is over 0.15 eV/Å. A learned potential proposes how the ions follow a strain or a field, and directions in which it slides are pinned. That can leave one cell's modulus a fifth too high. The moduli are Voigt's averages, an upper bound. Neighbours are counted within 1.32 times the cation's usual distance to its three nearest anions, and their means are over the cations. The mean bond length averages each kind of bond's median. The formation energy is from the elements' crystals and molecules, whose runs had their own cutoff and k-meshes, with no correction. The electrons' responses are plain r²SCAN's. The spectrum is of independent electrons on a finer mesh, with the empty bands raised by HSE06's shift. Tauc's line is fitted where α is 30,000 to 200,000 per cm, and no gap is given where it ends well below the cells' lowest transitions. The index is at 633 nm, from ε∞ in a finite field, with that spectrum's dispersion.", "check_against_measurements": {"summary": "Against measurements on dense films and bulk glasses of oxides and oxynitrides, this method's mean error, and its root-mean-square error in a change, were: density 1% low and 5% (45 cases); Young's modulus 18% low and 21% (29 cases); index 1% high and 3% (34 cases); dielectric constant κ 3% low and 37% (76 cases); Tauc gap 13% low and 23% (31 cases, and 1 with no value). Over amorphous materials of all sorts, they were 1% high and 2% for 50 bond lengths, and 1% high and 13% for 53 coordination numbers. No formation energy or thermal conductivity was compared.", "properties": {"density": {"bar": "met", "least_change_taken_as_resolved": "12%"}, "Young's modulus": {"bar": "missed, with an error in a change of 21% (23% among films), against a bar of 11% and 64% for predicting no change", "least_change_taken_as_resolved": "26%"}, "refractive index": {"bar": "missed, with an error in a change of 4.1% among films, against a bar of 3.5% and 19% for predicting no change", "least_change_taken_as_resolved": "7%"}, "dielectric constant κ": {"bar": "missed, with an error in a change of 37% (45% among films), against a bar of 15% and 90% for predicting no change", "least_change_taken_as_resolved": "45%"}, "Tauc gap": {"bar": "missed, with an error in a change of 23%, against a bar of 9% and 39% for predicting no change", "least_change_taken_as_resolved": "26%"}, "mean bond length": {"bar": "missed, with an error in a change of 2.7% among films, against a bar of 2% and 22% for predicting no change", "least_change_taken_as_resolved": "4%"}, "mean coordination number": {"bar": "missed, with an error in a change of 13% (15% among films), against a bar of 10% and 69% for predicting no change", "least_change_taken_as_resolved": "17%"}}}, "atoms_in_the_cell": {"Ba": 16, "N": 12, "O": 48, "Si": 25}, "density_g_per_cm3": 3.999, "youngs_modulus_gpa": 63.92, "mean_coordination": 5.415, "mean_bond_length_angstrom": 2.302, "formation_energy_ev_per_atom": -2.718, "static_dielectric_constant": 9.906, "refractive_index": 1.735, "tauc_gap_ev": 4.511, "bulk_modulus_gpa": 51.543, "shear_modulus_gpa": 24.712, "electronic_dielectric_constant": 2.941, "hse06_gap_between_levels_at_gamma_ev": 3.481, "failures": [], "structure_from_the_learned_potential": {"cubic_cell_side_angstrom": 11.699, "positions_angstrom": {"Ba": [[11.339, 3.046, 3.813], [9.098, 2.835, 8.034], [1.719, 2.877, 9.648], [6.911, 8.366, 8.789], [3.082, 11.332, 8.207], [11.315, 8.871, 9.802], [7.227, 6.677, 2.194], [10.138, 7.102, 6.715], [11.401, 8.548, 2.012], [2.375, 0.05, 3.813], [10.254, 10.624, 5.578], [3.554, 7.871, 2.959], [6.099, 1.998, 10.879], [7.126, 1.975, 4.054], [5.79, 4.581, 7.365], [3.169, 6.987, 10.66]], "N": [[3.106, 9.839, 5.915], [1.09, 10.599, 0.306], [0.237, 5.564, 5.316], [8.984, 11.467, 0.985], [2.275, 4.642, 6.515], [2.608, 2.777, 2.953], [7.109, 4.047, 9.432], [11.537, 3.048, 6.64], [11.098, 1.072, 11.228], [10.85, 3.688, 10.004], [0.638, 5.963, 10.715], [9.835, 6.425, 9.49]], "O": [[7.643, 11.26, 4.791], [4.46, 6.21, 1.191], [5.797, 6.766, 4.374], [1.011, 1.001, 8.051], [3.749, 3.527, 0.493], [7.645, 8.58, 4.672], [11.131, 5.62, 1.668], [1.296, 9.187, 4.043], [2.288, 1.891, 5.966], [9.476, 1.285, 3.381], [2.853, 5.3, 3.933], [9.531, 7.972, 0.059], [0.213, 0.708, 5.342], [5.253, 6.043, 9.607], [3.697, 9.257, 0.428], [5.586, 8.55, 6.458], [1.677, 6.864, 1.297], [6.864, 1.739, 6.83], [4.212, 11.202, 2.104], [1.82, 1.624, 0.575], [7.415, 6.759, 6.623], [6.725, 0.97, 1.788], [8.862, 1.827, 10.764], [1.321, 4.128, 0.9], [9.335, 9.395, 8.009], [11.577, 0.562, 2.078], [9.23, 10.92, 10.064], [10.191, 3.213, 1.008], [9.723, 0.389, 7.703], [8.914, 4.708, 2.85], [3.797, 2.936, 7.866], [2.271, 9.362, 9.887], [5.273, 11.206, 6.59], [6.123, 4.577, 0.208], [7.372, 6.695, 10.758], [3.664, 11.396, 11.114], [5.387, 9.865, 4.306], [6.174, 10.683, 0.218], [0.095, 5.364, 8.094], [8.957, 5.385, 0.298], [7.341, 11.03, 8.163], [5.343, 0.74, 8.86], [10.109, 10.347, 3.116], [7.207, 9.963, 2.445], [0.519, 8.836, 6.615], [2.449, 7.297, 5.445], [4.991, 4.137, 2.713], [4.243, 3.376, 5.148]], "Si": [[1.759, 8.834, 5.578], [3.158, 3.181, 6.436], [6.506, 5.268, 10.339], [8.954, 10.922, 8.416], [2.38, 2.98, 1.331], [9.524, 0.345, 11.193], [0.603, 0.477, 0.597], [4.79, 4.661, 1.148], [7.278, 11.239, 1.389], [4.569, 10.713, 0.669], [6.583, 7.562, 5.506], [0.785, 5.681, 0.675], [1.924, 5.775, 5.233], [2.51, 10.16, 11.257], [0.711, 1.599, 6.585], [7.03, 10.016, 4.074], [6.239, 0.463, 7.573], [4.748, 9.853, 5.828], [11.145, 5.34, 9.664], [10.319, 2.663, 11.16], [9.981, 0.088, 2.454], [0.516, 4.56, 6.699], [9.764, 4.716, 1.515], [9.044, 6.671, 10.955], [3.645, 3.868, 3.679]]}}, "structure_relaxed_by_dft": {"cubic_cell_side_angstrom": 11.678, "positions_angstrom": {"Ba": [[11.355, 3.032, 3.742], [9.098, 2.8, 8.029], [1.687, 2.974, 9.642], [6.901, 8.302, 8.756], [3.079, 11.447, 8.189], [11.356, 8.87, 9.688], [7.233, 6.78, 2.127], [10.056, 7.073, 6.676], [11.401, 8.527, 1.979], [2.359, 0.038, 3.811], [10.238, 10.557, 5.566], [3.547, 7.866, 2.962], [6.118, 1.996, 10.927], [7.152, 1.986, 4.073], [5.815, 4.474, 7.388], [3.184, 6.971, 10.601]], "N": [[3.077, 9.853, 5.952], [1.11, 10.571, 0.261], [0.212, 5.592, 5.282], [8.986, 11.432, 0.99], [2.22, 4.631, 6.518], [2.602, 2.787, 2.938], [7.159, 4.024, 9.457], [11.449, 3.041, 6.534], [11.083, 1.073, 11.209], [10.782, 3.696, 9.999], [0.638, 5.942, 10.641], [9.79, 6.452, 9.471]], "O": [[7.648, 11.242, 4.794], [4.476, 6.228, 1.176], [5.757, 6.771, 4.316], [0.948, 1.072, 8.06], [3.776, 3.531, 0.487], [7.622, 8.555, 4.699], [11.139, 5.594, 1.636], [1.258, 9.173, 4.08], [2.241, 1.898, 5.955], [9.486, 1.279, 3.376], [2.846, 5.312, 3.945], [9.518, 7.981, 0.09], [0.207, 0.655, 5.335], [5.255, 5.984, 9.604], [3.72, 9.23, 0.39], [5.548, 8.516, 6.448], [1.701, 6.837, 1.247], [6.868, 1.743, 6.826], [4.204, 11.138, 2.114], [1.848, 1.608, 0.557], [7.354, 6.688, 6.594], [6.736, 0.938, 1.837], [8.839, 1.791, 10.732], [1.327, 4.095, 0.819], [9.3, 9.345, 7.98], [11.584, 0.53, 2.066], [9.227, 10.868, 10.044], [10.132, 3.202, 1.02], [9.724, 0.358, 7.685], [8.923, 4.758, 2.875], [3.747, 2.91, 7.871], [2.325, 9.371, 9.807], [5.263, 11.197, 6.606], [6.159, 4.579, 0.249], [7.345, 6.706, 10.774], [3.693, 11.39, 11.093], [5.371, 9.868, 4.325], [6.191, 10.648, 0.229], [11.661, 5.317, 8.041], [8.949, 5.399, 0.3], [7.328, 11.001, 8.157], [5.36, 0.774, 8.874], [10.09, 10.299, 3.108], [7.201, 9.904, 2.46], [0.505, 8.815, 6.675], [2.442, 7.298, 5.475], [4.983, 4.149, 2.726], [4.213, 3.379, 5.157]], "Si": [[1.741, 8.829, 5.618], [3.119, 3.182, 6.434], [6.526, 5.244, 10.351], [8.938, 10.876, 8.4], [2.4, 2.972, 1.308], [9.522, 0.319, 11.171], [0.623, 0.467, 0.576], [4.808, 4.675, 1.158], [7.29, 11.19, 1.409], [4.584, 10.684, 0.669], [6.533, 7.524, 5.485], [0.796, 5.659, 0.626], [1.903, 5.784, 5.241], [2.541, 10.147, 11.197], [0.654, 1.598, 6.562], [7.014, 9.997, 4.092], [6.243, 0.466, 7.58], [4.721, 9.845, 5.845], [11.074, 5.34, 9.635], [10.273, 2.652, 11.149], [9.982, 0.071, 2.452], [0.451, 4.551, 6.641], [9.745, 4.723, 1.517], [9.021, 6.693, 10.948], [3.634, 3.877, 3.68]]}}, "run_times": ["melt and quench on the learned potential PET-MAD-S 1.6 (with VASP's single points, to correct its pressure), 6 runs (100 to 103 atoms): 4,099 to 9,682 s each on 4 vCPUs (AMD EPYC, Intel Xeon).", "r²SCAN+rVV10 relaxation in VASP, 6 runs (100 to 103 atoms): 643 to 1,354 s each on 16 vCPUs (AMD EPYC, Intel Xeon).", "r²SCAN response to a field in VASP, 4 runs (100 to 103 atoms): 866 to 1,842 s each on 16 vCPUs (AMD EPYC, Intel Xeon).", "r²SCAN+rVV10 force constants in VASP, 4 runs (100 to 103 atoms): 587 to 1,056 s each on 16 vCPUs (AMD EPYC, Intel Xeon).", "r²SCAN+rVV10 elastic constants in VASP, 5 runs (100 to 103 atoms): 969 to 1,744 s each on 16 vCPUs (AMD EPYC, Intel Xeon).", "HSE06 levels in VASP, 4 runs (100 to 103 atoms): 194 to 288 s each on 16 vCPUs (AMD EPYC, Intel Xeon).", "r²SCAN optical spectrum in VASP, 4 runs (100 to 103 atoms): 901 to 1,084 s each on 16 vCPUs (AMD EPYC, Intel Xeon).", "r²SCAN+rVV10 elastic constants in VASP, with no result: 1,697 s on 16 vCPUs (AMD EPYC)."]}